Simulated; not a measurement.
{"formula": "LaBS3", "space_group": "C2/m", "property": "effective masses", "method": {"name": "r²SCAN without spin–orbit coupling or phonons, as the bare bands' conductivity masses, averaged over each edge's carriers at 300 K", "program": "The DFT code and BoltzTraP2 26.3.1", "known_error": "In our tests against HSE06 with spin–orbit coupling, r²SCAN's mean masses were 8% off for the electrons of 12 semiconductors and 13% off for the holes of nine, which were mostly too light."}, "notes": ["A carrier's mass is the harmonic mean over directions.", "The distance to the next band is the least at one k-point, among the states within 0.1 eV of the edge.", "Coordinates of k are in the reciprocal axes of the conventional cell.", "The remaining notes are on the crystal's structure and ground state.", "The gap in r²SCAN is typically 20 to 30% too narrow, by our tests."], "caution": "Some of these results are doubtful; see the notes after them.", "values": {"electron_mass_mₑ": 0.99, "electron_masses_by_direction_mₑ": {"at 4° from a": 0.61, "along b": 1.2, "at 4° from the normal to the ab plane": 1.7}, "electron_density_of_states_mass_mₑ": 3.9, "effective_density_of_conduction_states_at_300_K_per_cm3": 1.9e+20, "conduction_bottom_at": "near k = (0.27, 0.21, 0.04)", "distance_to_the_next_conduction_band_eV": 0.02, "hole_mass_mₑ": 0.92, "hole_masses_by_direction_mₑ": {"at 16° from [10−1]": 0.39, "along b": 1.9, "at 26° from [101]": 7.1}, "hole_density_of_states_mass_mₑ": 2.5, "effective_density_of_valence_states_at_300_K_per_cm3": 9.7e+19, "valence_top_at": "near k = (0.25, 0, 0.12)", "distance_to_the_next_valence_band_eV": 0.28}, "structure": {"cell": {"a": 10.349, "b": 8.309, "c": 4.576, "beta": 91.94}, "sites": [["La", "4i", 0.2012, 0, 0.7372], ["B", "4g", 0, 0.3394, 0], ["S", "4i", 0.4025, 0, 0.2108], ["S", "8j", 0.1187, 0.2101, 0.2243]], "relaxed_in": "r²SCAN", "starting_structure": "a calculated one from the Alexandria database"}, "ground_state": {"method": "r²SCAN", "program": "dft", "energy_above_hull_meV_per_atom": 101, "magnetic_order": "none"}, "notes_on_the_results": {"notes": ["HSE06 puts the conduction bottom at Γ, so the electrons' masses may differ from these.", "HSE06 puts the valence top at Γ, so the holes' masses may differ from these.", "The remaining notes are on the crystal's structure and ground state.", "The crystal lies 101 meV per atom above another structure of this formula, one built by analogy with a form of PrBS₃, in space group Pna2_1."]}, "run_times": {"this_property": ["r²SCAN single point with band energies, 2 runs (10 atoms, 54 k-points): 7 s (bands at 2 k-points) and 21 s (bands at 86 k-points) on 4 vCPUs (Intel Xeon).", "r²SCAN single point with band energies, 4 runs (10 atoms, 54 k-points): from 9 s (bands at 266 k-points) to 17 s (bands at 320 k-points) on 16 vCPUs (Intel Xeon), summing to 47 s.", "BoltzTraP2, band interpolation and Boltzmann transport (10 atoms, 7 bands, 603 irreducible k-points): 8 s on 4 vCPUs (AMD EPYC).", "Together these used 15 vCPU-minutes."]}}